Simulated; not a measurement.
{"formula": "Na4Yb2GeP4", "space_group": "Cc", "property": "plasma frequency and Fermi velocity", "method": {"name": "r²SCAN", "program": "The DFT code and BoltzTraP2 26.3.1", "known_error": "In our tests on 28 metals, its plasma frequencies missed the measured ones by 13% in the median and were mostly too high, most of all in the magnets Fe and FeSn, at 1.7 and 2.6 times the measured."}, "notes": ["BoltzTraP2 interpolated the bands from 349 irreducible k-points. The sums over the Fermi surface are at 300 K, without spin–orbit coupling. The plasma frequency is Drude's, unscreened. All electrons are taken to have one mean free path λ, which isn't calculated. Correlations that make electrons heavier are left out.", "These are the figures of the magnetic order that is given, and can change much with that order.", "The remaining notes are on the crystal's structure and ground state.", "r²SCAN binds trivalent Yb too weakly, by about 0.6 eV for each Yb atom beyond its usual error, and divalent YbCl₂ by 0.4, in our tests against measurement.", "r²SCAN puts ytterbium's filled 4f states too high, which often closes a gap, and then makes its magnetic order unreliable."], "caution": "Some of these results are doubtful; see the notes after them.", "structure": {"cell": {"a": 9.189, "b": 15.804, "c": 6.887, "beta": 93.15}, "sites": [["Na", "4a", 0, 0.0716, 0], ["Na", "4a", 0.0859, 0.2335, 0.7159], ["Na", "4a", 0.0914, 0.4259, 0.5641], ["Na", "4a", 0.2993, 0.3575, 0.0326], ["Yb", "4a", 0.0033, 0.2635, 0.2212], ["Yb", "4a", 0.29, 0.0224, 0.7113], ["Ge", "4a", 0.2979, 0.1658, 0.3288], ["P", "4a", 0.0012, 0.4077, 0.9666], ["P", "4a", 0.0837, 0.0939, 0.4156], ["P", "4a", 0.2896, 0.3047, 0.4369], ["P", "4a", 0.3031, 0.1595, 0.9822]], "relaxed_in": "r²SCAN", "starting_structure": "a guess, made by putting other elements into another crystal's structure, and relaxing or resizing it with learned potentials"}, "values": {"plasma_frequency_eV": 0.79, "rms_fermi_velocity_1e5_m_per_s": 1.19, "resistivity_times_mean_free_path_1e-16_ohm_m2": 193, "lowest_plasma_frequency_eV": 0.57, "highest_plasma_frequency_eV": 0.89, "resistivity_times_mean_free_path_along_best_axis_1e-16_ohm_m2": 165, "resistivity_times_mean_free_path_along_worst_axis_1e-16_ohm_m2": 253, "spin_polarisation_of_current_percent": 32}, "ground_state": {"method": "r²SCAN", "program": "dft", "energy_above_hull_meV_per_atom": 35, "magnetic_order": "ferromagnetic", "kind_of_order_is_decided_in_this_method": false}, "notes_on_the_results": {"notes": ["The plasma frequency is 0.89 eV at 3° from the normal to the bc plane, 0.87 along b and 0.57 at 3° from c, with a root mean square of 0.79.", "The resistivity times λ is 165 × 10⁻¹⁶ Ω m² at 5° from the normal to the bc plane, 181 along b and 253 at 5° from c, with a harmonic mean of 193.", "The mean plasma frequency is 0.64 eV for the majority spin and 0.46 eV for the minority spin, which add in squares. In these sums the two spins have 0.03 and 0.35 states per eV and atom, with root-mean-square velocities of 3.24 and 0.73 × 10⁵ m/s. With one relaxation time, the current's spin polarisation is 32%, in favour of the majority spin.", "r²SCAN puts ytterbium's filled 4f states too high, so the real crystal may be a semiconductor, with no Fermi surface.", "The remaining notes are on the crystal's structure and ground state.", "The magnetic order is undecided, since no order with opposed spins was tried. DFT often gives a metal weak moments that the real one lacks, so this one's may not be real.", "Spin–orbit coupling takes the ground state's density of states at the Fermi level from 0.40 to 1.70 per eV per atom. So large a change may come from a sharp peak, and is then unreliable.", "The moments vanish in a run with spin–orbit coupling, so the magnetic order that is given may exist only without it.", "Its moment on Yb probably comes from its 4f states lying too high, since divalent Yb has none."]}, "run_times": {"this_property": ["r²SCAN single point with band energies, 5 runs (22 atoms, 192 k-points, spin-polarised): from 67 s (bands at 52 k-points) to 3.0 min (bands at 320 k-points) on 16 vCPUs (AMD EPYC), summing to 11 min.", "BoltzTraP2, band interpolation and Boltzmann transport, 3 runs (22 atoms, 60 bands): from 8 s (52 irreducible k-points) to 13 s (349 irreducible k-points) on 4 vCPUs (AMD EPYC), summing to 29 s.", "Together these used 2.9 vCPU-hours."]}}